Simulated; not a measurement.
{"formula": "Y7Ir2Se2", "space_group": "Imm2", "property": "relaxed structure and formation energy", "method": {"name": "r²SCAN", "program": "dft", "known_error": "On alloys and other crystals with few anions or none in our tests, it missed measured formation enthalpies by 0.05 eV per atom and volumes by 1.5% on average. Its competing phases and elements may have used any of our builds. Put on one zero, their energies agreed within 0.13 meV per atom in nine of ten, but about one magnetic run in fifty ended in another state."}, "notes": ["A learned potential took the relaxation's first steps, and DFT finished it. No distortion of lower symmetry was looked for, except any that an order of spins or orbitals brings, so the crystal may be unstable against one.", "The values with spin–orbit coupling rest on a further run, with no atom moved. All the others leave it out.", "The hull is built from a list of measured and predicted phases of these elements, in the same method. Most of those were relaxed by a learned potential and then loosely by DFT, which in a few left the potential's cell as it was.", "In our tests the cohesive energies of 22 transition metals missed by 0.4 eV per atom on average, and a compound carries its elements' errors in proportion.", "The states at the Fermi level are averaged over about 0.1 eV.", "A label such as Y1 counts that element's sites, in the structure's order.", "The formation energy is relative to hcp Y (ferromagnetic in r²SCAN, unlike the real metal; the moments lower that metal by about 40 meV per Y atom), fcc Ir and trigonal Se.", "Our list of phases has no other structure of this formula, so none was compared."], "values": {"formation_energy_eV_per_atom": -1.161, "energy_above_hull_meV_per_atom": 13, "cohesive_energy_eV_per_atom": 5.54, "band_gap_eV": 0.0, "states_at_fermi_level_per_eV_per_atom": 0.54, "unenhanced_sommerfeld_coefficient_mJ_per_K2_per_mol_of_atoms": 1.28, "density_g_per_cm3": 7.0, "volume_Å3_per_atom": 25.13, "magnetic_order": "none", "formation_energy_with_spin_orbit_eV_per_atom": -1.157, "band_gap_with_spin_orbit_eV": 0.0, "states_at_fermi_level_with_spin_orbit_per_eV_per_atom": 0.53, "dimensions_of_bonding": 3, "is_polar": true, "nearest_neighbours_Å": {"Y–Ir": 2.82, "Y–Se": 2.98}, "neighbours": {"Y1": "3 Se (2 at 3.04 and 1 at 3.18 Å), 10 Y (4 at 3.59, 4 at 3.68 and 2 at 3.92 Å) and 2 Ir at 3.74 Å", "Y2": "2 Ir at 2.85 Å, 3 Se (1 at 2.98 and 2 at 3.07 Å) and 9 Y at 3.43 to 3.92 Å", "Y3": "3 Ir (2 at 2.82 and 1 at 3.02 Å), 1 Se at 3.05 Å and 8 Y at 3.43 to 3.59 Å", "Y4": "3 Ir (2 at 2.93 and 1 at 3.59 Å), 2 Se at 3.03 Å and 10 Y at 3.44 to 3.92 Å", "Ir": "9 Y (7 at 2.82 to 3.02 and 2 at 3.59 to 3.74 Å)", "Se1": "7 Y (2 at 2.98, 4 at 3.03 and 1 at 3.18 Å)", "Se2": "8 Y (2 at 3.04, 2 at 3.05 and 4 at 3.07 Å)"}, "shortest_distances_of_other_pairs_Å": {"Ir–Ir": 3.92}, "lowest_mixture_of_other_formulas": [{"formula": "Y5Ir2", "space_group": "C2/c", "share_of_atoms": 0.509, "formation_energy_eV_per_atom": -0.685, "structure_is_from": "the Materials Project"}, {"formula": "Y6IrSe5", "space_group": "C2/m", "share_of_atoms": 0.436, "formation_energy_eV_per_atom": -1.891, "structure_is_from": "Alexandria"}, {"formula": "Y", "share_of_atoms": 0.054}], "energy_above_that_mixture_meV_per_atom": 13}, "structure": {"cell": {"a": 3.923, "b": 15.233, "c": 9.252}, "sites": [["Y", "2a", 0, 0, 0], ["Y", "4d", 0, 0.1235, 0.4068], ["Y", "4d", 0, 0.3162, 0.6195], ["Y", "4d", 0, 0.3605, 0.2548], ["Ir", "4d", 0, 0.2408, 0.9209], ["Se", "2a", 0, 0, 0.6559], ["Se", "2b", 0, 0.5, 0.7515]], "relaxed_in": "r²SCAN", "before_relaxation": {"source": "a calculated one, made by putting other elements into a structure from the Materials Project or the Crystallography Open Database and relaxing it with the learned potential PET-OMat", "space_group": "Imm2", "cell": {"a": 3.869, "b": 15.396, "c": 9.292}, "sites": [["Y", "2a", 0, 0, 0], ["Y", "4d", 0, 0.1221, 0.4098], ["Y", "4d", 0, 0.3173, 0.6182], ["Y", "4d", 0, 0.3602, 0.255], ["Ir", "4d", 0, 0.2413, 0.9157], ["Se", "2a", 0, 0, 0.6612], ["Se", "2b", 0, 0.5, 0.752]]}}, "notes_on_the_results": {"notes": ["Through its 1 to 3 Se, each Y shares a face with 0 to 1 Y, edges with 0 to 2 Y, and corners with 7 to 16 Y (Y–Se–Y 68 to 145°). That count leaves out Ir.", "The relaxed crystal is itself among the listed phases, one from OQMD.", "No lower state came from starting with parallel spins."]}, "run_times": {"relaxation_and_ground_state": ["r²SCAN single point, 4 runs (11 atoms): from 20 s (135 k-points, light settings) to 59 s (40 k-points, spin-polarised) on 4 vCPUs (AMD EPYC), summing to 3.0 min.", "r²SCAN single point (11 atoms, 400 k-points): 16 s on 16 vCPUs (AMD EPYC).", "r²SCAN relaxation (11 atoms, 144 k-points, 6 steps): 17 s on 16 vCPUs (AMD EPYC).", "r²SCAN single point with band energies (11 atoms, 192 k-points, bands at 160 k-points): 27 s on 16 vCPUs (AMD EPYC).", "r²SCAN single point with density of states (11 atoms, 96 k-points, 768-point k-mesh for the density of states): 17 s on 16 vCPUs (AMD EPYC).", "r²SCAN+SOC single point with density of states (11 atoms, 96 k-points, 768-point k-mesh for the density of states): 56 s on 16 vCPUs (AMD EPYC).", "Together these used 47 vCPU-minutes."]}}